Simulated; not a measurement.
{"formula": "Ba5YSe6", "space_group": "C2/m", "property": "electric field gradients and quadrupole couplings", "method": {"name": "r²SCAN+rVV10", "program": "dft", "known_error": "In our tests on 74 crystals, 83 quadrupole couplings of various elements lay typically 10% from the measured ones, and within 25% four times in five, though small ones can be far off."}, "notes": ["The gradients are for atoms at rest. Vzz is the tensor's principal value of largest size. A coupling is the size of eQVzz/h, for the isotope's tabulated quadrupole moment Q (Stone, IAEA, INDC(NDS)-0833, 2021). A site's number counts its element's sites in the structure's order."], "caution": "Some of these results are doubtful; see the notes after them.", "structure": {"cell": {"a": 7.898, "b": 13.648, "c": 7.869, "beta": 109.58}, "sites": [["Ba", "2a", 0, 0, 0], ["Ba", "4g", 0, 0.3284, 0], ["Ba", "4h", 0, 0.1655, 0.5], ["Y", "2d", 0, 0.5, 0.5], ["Se", "4i", 0.2735, 0, 0.7361], ["Se", "8j", 0.2307, 0.3466, 0.7322]], "relaxed_in": "r²SCAN+rVV10", "starting_structure": "a calculated one from the Alexandria database"}, "values": {"sites": {"Ba1": {"Vzz_1e21_V_per_m2": 8.97, "asymmetry": 0.84, "Vzz_axis": "towards a neighbouring Se", "isotope": "137Ba", "quadrupole_coupling_size_MHz": 51.2, "highest_NQR_line_MHz": 28.4}, "Ba2": {"Vzz_1e21_V_per_m2": -4.97, "asymmetry": 0.27, "Vzz_axis": "at 15° to its shortest bond (to Se)", "isotope": "137Ba", "quadrupole_coupling_size_MHz": 28.3, "highest_NQR_line_MHz": 14.3}, "Ba3": {"Vzz_1e21_V_per_m2": 3.42, "asymmetry": 0.12, "Vzz_axis": "at 57° to its shortest bond (to Se)", "isotope": "137Ba", "quadrupole_coupling_size_MHz": 19.5, "highest_NQR_line_MHz": 9.79}, "Y": {"Vzz_1e21_V_per_m2": 0.21, "asymmetry": 0.51}, "Se1": {"Vzz_1e21_V_per_m2": 5.61, "asymmetry": 0.34}, "Se2": {"Vzz_1e21_V_per_m2": 5.5, "asymmetry": 0.19}}}, "ground_state": {"method": "r²SCAN+rVV10", "program": "dft", "energy_above_hull_meV_per_atom": 26, "magnetic_order": "none"}, "notes_on_the_results": {"notes": ["At Y, Se1 and Se2, a coarser mesh of k-points may change the gradient by up to a quarter, or by 0.04 × 10²¹ V/m² where it is small.", "Where the asymmetry is near 1, Vzz's sign and axis say little.", "The remaining notes are on the crystal's structure and ground state.", "The ground state's Fermi level lies about 0.6 eV above a gap of about 2.1 eV, with 1 electron between them for every 12 atoms."]}, "run_times": {"this_property": ["r²SCAN+rVV10 single point with electric field gradients, 2 runs (12 atoms): 22 s (294 k-points) and 33 s (8×8×8 k-mesh) on 16 vCPUs (AMD EPYC)."]}}